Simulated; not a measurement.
{"formula": "NaCdScF6", "space_group": "P4_2nm", "property": "relaxed structure and formation energy", "method": {"name": "r²SCAN", "program": "dft", "known_error": "On oxides and halides in our tests, it missed measured formation enthalpies by 0.07 eV per atom and volumes by 1% on average. Its competing phases and elements may have used any of our builds. Put on one zero, their energies agreed within 0.13 meV per atom in nine of ten, but about one magnetic run in fifty ended in another state."}, "notes": ["A learned potential took the relaxation's first steps, and DFT finished it. No distortion of lower symmetry was looked for, except any that an order of spins or orbitals brings, so the crystal may be unstable against one.", "The hull is built from a list of measured and predicted phases of these elements, in the same method. Most of those were relaxed by a learned potential and then loosely by DFT, which in a few left the potential's cell as it was.", "In our tests the cohesive energies of 22 transition metals missed by 0.4 eV per atom on average, and a compound carries its elements' errors in proportion.", "A label such as F1 counts that element's sites, in the structure's order.", "The formation energy is relative to bcc Na, hcp Cd, hcp Sc (ferromagnetic in r²SCAN, unlike the real metal; the moments lower that metal by about 40 meV per Sc atom) and F₂ molecules.", "Our list of phases has no other structure of this formula, so none was compared.", "The gap of a halide in r²SCAN is typically 25 to 35% too narrow, by our tests."], "structure": {"cell": {"a": 5.025, "c": 10.109}, "sites": [["Na", "2a", 0, 0, 0], ["Cd", "2a", 0, 0, 0.3309], ["Sc", "2a", 0, 0, 0.6656], ["F", "4c", 0.185, 0.185, 0.5128], ["F", "4c", 0.1902, 0.1902, 0.8146], ["F", "4c", 0.2154, 0.2154, 0.1697]], "relaxed_in": "r²SCAN", "before_relaxation": {"source": "a calculated one from the Alexandria database", "space_group": "P4_2nm", "cell": {"a": 5.109, "c": 10.254}, "sites": [["Na", "2a", 0, 0, 0], ["Cd", "2a", 0, 0, 0.3301], ["Sc", "2a", 0, 0, 0.6655], ["F", "4c", 0.1835, 0.1835, 0.513], ["F", "4c", 0.1899, 0.1899, 0.8132], ["F", "4c", 0.217, 0.217, 0.17]]}}, "values": {"formation_energy_eV_per_atom": -3.389, "energy_above_hull_meV_per_atom": 20, "cohesive_energy_eV_per_atom": 4.66, "band_gap_eV": 6.09, "gap_is_direct": false, "least_direct_gap_eV": 6.19, "density_g_per_cm3": 3.83, "volume_Å3_per_atom": 14.18, "magnetic_order": "none", "dimensions_of_bonding": 3, "is_polar": true, "nearest_neighbours_Å": {"Sc–F": 2.02, "Cd–F": 2.21, "Na–F": 2.24}, "neighbours": {"Na": "6 F (2 at 2.24, 2 at 2.30 and 2 at 2.31 Å) [NaF₆ octahedron, angles 72 to 102°]", "Cd": "6 F (2 at 2.21, 2 at 2.24 and 2 at 2.26 Å) [CdF₆ octahedron, angles 71 to 101°]", "Sc": "6 F (4 at 2.02 and 2 at 2.03 Å) [ScF₆ octahedron, angles 81 to 98°]", "F1": "1 Sc at 2.03 Å, 1 Na at 2.24 Å and 1 Cd at 2.26 Å", "F2": "1 Sc at 2.02 Å, 1 Cd at 2.21 Å and 1 Na at 2.31 Å", "F3": "1 Sc at 2.02 Å, 1 Cd at 2.24 Å and 1 Na at 2.30 Å"}, "shortest_distances_of_other_pairs_Å": {"Na–Cd": 3.34, "Na–Sc": 3.38, "Cd–Sc": 3.38}, "lowest_mixture_of_other_formulas": [{"formula": "NaScF4", "space_group": "P3_1", "share_of_atoms": 0.667, "formation_energy_eV_per_atom": -3.865}, {"formula": "CdF2", "space_group": "Fm-3m", "share_of_atoms": 0.333, "formation_energy_eV_per_atom": -2.495, "structure_is_from": "the Materials Project"}], "energy_above_that_mixture_meV_per_atom": 20}, "notes_on_the_results": {"notes": ["Through its 6 F, Na shares edges with 1 Cd and 1 Sc, and corners with 4 Cd and 4 Sc. Through its 6 F, Cd shares edges with 1 Na and 1 Sc, and corners with 4 Na and 4 Sc. Through its 6 F, Sc shares edges with 1 Na and 1 Cd, and corners with 4 Na and 4 Cd.", "No moments survive from a start with parallel spins.", "The band gap is indirect, from R to Γ. The least direct gap lies at Γ."]}, "run_times": {"relaxation_and_ground_state": ["The learned potential PET-MAD, first guess at the structure, which DFT may not use (18 atoms): 13 s on 4 vCPUs (AMD EPYC).", "r²SCAN single point, 2 runs (18 atoms): 14 s (75 k-points, spin-polarised) and 31 s (144 k-points) on 4 vCPUs.", "r²SCAN relaxation (18 atoms, 75 k-points, 4 steps): 7 s on 16 vCPUs (Intel Xeon).", "r²SCAN single point with band energies (18 atoms, 75 k-points, bands at 43 k-points): 8 s on 16 vCPUs (Intel Xeon).", "r²SCAN single point with band energies (18 atoms, 75 k-points, bands at 15 k-points): 20 s on 4 vCPUs (Intel Xeon).", "Together these used 9.2 vCPU-minutes."]}}